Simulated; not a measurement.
{"material": "amorphous SiO₂/largely crystalline HfO₂ with an oxide layer of 75% Mg and 25% La", "family": "dipole layers between amorphous silica and largely crystalline hafnia", "design": {"dopant": "La", "codopant": "Mg", "share": 75}, "added_cations_1e14_per_cm2": {"La": 1.81, "Mg": 5.44}, "method": "Learned potentials made this structure. NEP89 quenched the two films, and PET-MAD relaxed them, and then, with every mass set to 25 u, melted the middle of the stack at 5000 K, held it at 3200 K for 4.5 ps, cooled it to 1400 K in 9 ps and then to 100 K, and relaxed it. r²SCAN at 500 eV (PAW, Γ point, dipole correction) then relaxed it for up to 12 steps, towards 0.12 eV/Å. Atoms tagged 0 stayed where the potentials put them, and those tagged 2 moved as one body. The undoped stacks' and crystalline oxides' values were calculated beforehand in the DFT code, with the same PAW files. A threshold shift is the vacuum step of a blank, which is the same stack with a layer of HfO₂, less this stack's.", "check_against_measurements": "This method missed its check: for six elements, differences between mean shifts were 0.32 V off, where 0.25 was allowed and predicting no change gives 0.44. That supports a large change's direction, and not its size. The other quantities are unchecked.", "limits": "There is no silicon channel, gate metal or fixed charge, and the layer was put at the interface by hand. The potentials have no explicit long-range electrostatics. PET-MAD's energies favour large dipoles more than r²SCAN's do, so it probably exaggerates differences between layers. The slab's free faces can set its gap. The melt's height is fixed by an assumed volume for each oxide, which the added thickness mostly repeats.", "note": "This is one small glass. Its step scatters from glass to glass by 0.6 to 1.2 V, depending on the layer, so only the mean of many is a prediction. A state's shares are as the DFT code divides it among the atoms, and another division would give other shares.", "zero_of_the_shifts": "The blank only adds HfO₂ to HfO₂, which should shift nothing, yet its vacuum step lies 0.26 ± 0.05 V from that of the stack with no layer, for an unknown cause. So the zero of these shifts is unsure by about that much, and those from the blank were mostly more negative than the measured ones.", "threshold_shift_of_all_cells_V": {"mean": -0.414, "standard_error": 0.083, "cells": 127, "mean_from_the_stack_with_no_layer": -0.152}, "r2SCAN": {"vacuum_step_hafnia_less_silica_eV": -1.223, "slab_gap_eV": 3.692, "highest_filled_state_shares": {"Si": 0.05, "O": 0.94, "Hf": 0.0, "Mg": 0.01, "La": 0.0}, "lowest_empty_state_shares": {"Si": 0.01, "O": 0.05, "Hf": 0.0, "Mg": 0.01, "La": 0.94}, "threshold_shift_V": -0.378, "largest_force_left_eV_per_angstrom": 0.036, "dopants": {"La": {"effective_coordination_number": 4.93, "oxygen_bond_angstrom": 2.446, "share_of_its_oxygens_on_Si": 0.55, "share_of_its_oxygens_on_Hf": 0.45}, "Mg": {"effective_coordination_number": 4.15, "oxygen_bond_angstrom": 2.005, "share_of_its_oxygens_on_Si": 0.7, "share_of_its_oxygens_on_Hf": 0.55}}, "Si_O_Si_bridges": 38, "oxygens_on_one_Si": 20, "O_O_bonds": 0}, "structure_from_the_learned_potentials": {"cell_angstrom": [10.5, 10.5, 28.0], "elements": "Si Si Si Si O Si O O O O O O O O Si O Si O O O O Si Si O Si O Si Si O Si O Si O O Si O O Si Si O Si O O O Si O Si O O O O O O O O Si O O O Si O O O O O O Si O O O Si O O O O Hf Hf Hf O O Hf O Hf O Hf O O Hf O O Hf Hf O O Hf Hf O O Hf Hf O O O O Hf O O Hf O Hf O O Hf O O O O O O O Hf O O O O Hf Hf O O O O O Hf Hf O O O O O O O O Hf Hf O O O O Mg Mg Mg Mg O O O La La Mg O Mg O", "tags": "10110101010010101001100110010000001010010001110011011111001011010101111012222222211112211112212111111122111221212121221211121121221112221212222211111111111111111", "positions_angstrom": [[8.986, 7.697, 15.592], [0.029, 0.477, 6.052], [5.562, 1.277, 10.907], [1.854, 0.321, 9.65], [0.359, 4.674, 5.412], [9.479, 3.385, 11.056], [9.82, 3.483, 7.435], [9.137, 9.878, 12.367], [0.684, 6.24, 7.622], [0.028, 7.786, 16.162], [0.181, 1.954, 5.4], [3.672, 9.9, 7.704], [10.38, 7.235, 10.117], [10.15, 7.222, 5.424], [4.541, 3.866, 9.366], [7.643, 7.976, 5.501], [10.126, 6.483, 8.794], [6.54, 6.491, 7.3], [8.519, 3.264, 5.132], [7.089, 0.958, 11.359], [0.442, 3.975, 10.493], [5.299, 6.483, 8.311], [2.772, 0.63, 7.102], [1.986, 5.669, 11.978], [8.612, 0.453, 11.24], [7.267, 3.893, 7.354], [9.726, 9.904, 8.573], [1.918, 4.163, 11.19], [4.418, 3.445, 7.803], [9.18, 8.419, 5.928], [9.658, 9.838, 5.252], [4.358, 3.107, 6.233], [4.987, 6.878, 5.221], [2.139, 1.494, 8.33], [0.22, 4.017, 18.174], [1.559, 10.446, 6.26], [1.697, 9.586, 13.219], [0.732, 6.16, 5.992], [6.57, 6.749, 5.711], [5.066, 7.996, 8.999], [3.713, 6.039, 5.884], [9.44, 8.628, 7.547], [3.912, 6.239, 7.488], [5.374, 2.723, 10.148], [4.329, 9.468, 9.146], [4.196, 9.489, 14.693], [8.556, 4.02, 8.309], [9.779, 0.637, 7.496], [4.68, 1.371, 12.258], [9.888, 5.428, 17.507], [2.232, 6.563, 5.491], [9.17, 3.258, 18.198], [5.396, 5.287, 9.395], [2.504, 7.317, 13.928], [8.478, 3.335, 9.736], [2.242, 5.686, 13.629], [7.074, 5.351, 5.061], [8.817, 5.601, 8.632], [9.511, 1.793, 11.435], [9.993, 3.36, 5.823], [8.992, 4.31, 12.232], [2.996, 9.655, 10.051], [3.708, 4.437, 5.536], [0.717, 9.744, 9.116], [3.584, 1.677, 6.144], [2.168, 3.145, 12.376], [7.146, 3.866, 5.729], [3.09, 4.149, 10.044], [5.323, 0.089, 9.778], [8.714, 10.175, 9.776], [2.661, 8.919, 14.34], [5.812, 2.971, 5.499], [6.554, 3.113, 17.599], [0.717, 6.638, 22.886], [7.72, 6.637, 22.879], [4.22, 0.019, 21.409], [5.969, 2.683, 22.509], [7.719, 0.021, 21.41], [5.969, 4.154, 21.116], [9.472, 6.682, 20.924], [9.468, 2.683, 22.516], [7.445, 8.257, 19.121], [4.008, 9.734, 16.903], [7.586, 0.514, 19.207], [0.884, 9.266, 17.527], [5.971, 6.681, 20.923], [9.47, 4.154, 21.125], [7.016, 2.196, 15.69], [10.447, 1.411, 14.274], [4.24, 5.906, 19.254], [7.411, 9.639, 17.433], [7.72, 5.268, 21.406], [7.715, 3.831, 22.936], [0.988, 5.098, 19.253], [0.72, 5.27, 21.412], [7.873, 4.736, 17.285], [8.261, 1.008, 16.863], [8.298, 9.167, 15.52], [1.224, 1.847, 15.679], [2.534, 1.617, 18.908], [5.732, 0.534, 17.044], [4.069, 2.883, 18.668], [2.466, 1.434, 20.926], [2.468, 9.407, 21.125], [9.559, 1.202, 18.553], [0.852, 0.1, 19.278], [5.164, 2.643, 15.028], [0.717, 0.021, 21.412], [5.971, 1.431, 20.926], [5.971, 6.874, 18.714], [2.466, 6.685, 20.928], [9.359, 9.297, 18.079], [4.219, 5.269, 21.407], [5.991, 5.617, 17.145], [4.221, 6.636, 22.882], [2.144, 9.196, 15.861], [9.468, 9.405, 21.12], [4.22, 3.828, 22.934], [4.232, 0.296, 19.252], [5.97, 9.403, 21.119], [5.754, 1.659, 18.811], [0.23, 0.628, 16.921], [7.709, 5.662, 19.207], [0.719, 1.388, 22.887], [8.145, 6.999, 16.843], [9.187, 7.256, 18.804], [2.469, 2.683, 22.512], [1.033, 3.679, 16.697], [7.718, 9.079, 22.937], [0.716, 9.081, 22.937], [0.77, 5.385, 14.271], [5.564, 8.481, 17.444], [2.4, 6.7, 18.798], [2.468, 7.933, 22.513], [4.22, 9.078, 22.936], [0.72, 3.831, 22.939], [0.627, 7.728, 18.912], [7.72, 1.388, 22.886], [2.862, 8.622, 18.174], [4.218, 1.386, 22.881], [2.469, 4.155, 21.123], [9.469, 1.434, 20.93], [5.97, 7.931, 22.509], [9.468, 7.932, 22.509], [2.783, 0.91, 17.063], [1.444, 1.054, 10.934], [7.075, 0.852, 14.29], [9.05, 6.946, 14.16], [3.775, 2.942, 13.481], [0.822, 5.874, 16.148], [8.888, 0.166, 14.268], [5.137, 0.639, 13.996], [2.557, 5.984, 16.985], [8.11, 3.952, 15.416], [2.687, 1.594, 14.429], [4.19, 4.306, 16.602], [0.165, 8.009, 12.33], [1.441, 1.227, 12.809], [0.78, 2.603, 18.935], [9.269, 4.922, 13.974], [3.437, 4.802, 14.24]]}, "structure_after_r2SCAN": {"cell_angstrom": [10.5, 10.5, 28.0], "elements": "Si Si Si Si O Si O O O O O O O O Si O Si O O O O Si Si O Si O Si Si O Si O Si O O Si O O Si Si O Si O O O Si O Si O O O O O O O O Si O O O Si O O O O O O Si O O O Si O O O O Hf Hf Hf O O Hf O Hf O Hf O O Hf O O Hf Hf O O Hf Hf O O Hf Hf O O O O Hf O O Hf O Hf O O Hf O O O O O O O Hf O O O O Hf Hf O O O O O Hf Hf O O O O O O O O Hf Hf O O O O Mg Mg Mg Mg O O O La La Mg O Mg O", "tags": "10110101010010101001100110010000001010010001110011011111001011010101111012222222211112211112212111111122111221212121221211121121221112221212222211111111111111111", "positions_angstrom": [[8.964, 7.643, 15.469], [0.029, 0.477, 6.052], [5.583, 1.269, 10.84], [1.844, 0.308, 9.618], [0.359, 4.674, 5.412], [9.484, 3.355, 10.995], [9.82, 3.483, 7.435], [9.131, 9.856, 12.353], [0.684, 6.24, 7.622], [0.021, 7.755, 15.984], [0.181, 1.954, 5.4], [3.672, 9.9, 7.704], [10.36, 7.253, 10.103], [10.15, 7.222, 5.424], [4.567, 3.861, 9.351], [7.643, 7.976, 5.501], [10.119, 6.492, 8.785], [6.54, 6.491, 7.3], [8.519, 3.264, 5.132], [7.089, 0.934, 11.326], [0.435, 3.93, 10.394], [5.299, 6.483, 8.311], [2.772, 0.63, 7.102], [2.004, 5.626, 11.837], [8.614, 0.434, 11.236], [7.267, 3.893, 7.354], [9.726, 9.904, 8.573], [1.905, 4.112, 11.1], [4.418, 3.445, 7.803], [9.18, 8.419, 5.928], [9.658, 9.838, 5.252], [4.358, 3.107, 6.233], [4.987, 6.878, 5.221], [2.139, 1.494, 8.33], [0.255, 3.959, 18.006], [1.559, 10.446, 6.26], [1.665, 9.553, 13.156], [0.732, 6.16, 5.992], [6.57, 6.749, 5.711], [5.058, 7.991, 9.002], [3.713, 6.039, 5.884], [9.44, 8.628, 7.547], [3.912, 6.239, 7.488], [5.423, 2.726, 10.11], [4.331, 9.465, 9.136], [4.22, 9.444, 14.542], [8.556, 4.02, 8.309], [9.779, 0.637, 7.496], [4.663, 1.349, 12.163], [9.917, 5.368, 17.342], [2.232, 6.563, 5.491], [9.212, 3.197, 18.036], [5.403, 5.288, 9.394], [2.572, 7.283, 13.742], [8.451, 3.297, 9.709], [2.261, 5.663, 13.476], [7.074, 5.351, 5.061], [8.817, 5.601, 8.632], [9.494, 1.782, 11.427], [9.993, 3.36, 5.823], [9.011, 4.326, 12.134], [3.014, 9.688, 10.056], [3.708, 4.437, 5.536], [0.737, 9.72, 9.057], [3.584, 1.677, 6.144], [2.132, 3.108, 12.303], [7.146, 3.866, 5.729], [3.101, 4.093, 9.992], [5.348, 0.09, 9.714], [8.719, 10.16, 9.774], [2.694, 8.866, 14.2], [5.812, 2.971, 5.499], [6.584, 3.056, 17.474], [0.736, 6.562, 22.723], [7.74, 6.562, 22.716], [4.239, -0.057, 21.245], [5.988, 2.608, 22.346], [7.739, -0.055, 21.247], [5.988, 4.078, 20.953], [9.491, 6.607, 20.76], [9.488, 2.607, 22.352], [7.461, 8.193, 18.986], [4.033, 9.642, 16.765], [7.605, 0.457, 19.047], [0.91, 9.204, 17.375], [5.99, 6.606, 20.76], [9.489, 4.078, 20.962], [7.008, 2.147, 15.556], [10.446, 1.418, 14.178], [4.262, 5.824, 19.086], [7.424, 9.573, 17.305], [7.739, 5.193, 21.242], [7.735, 3.755, 22.773], [1.011, 5.025, 19.094], [0.739, 5.195, 21.248], [7.9, 4.674, 17.143], [8.281, 0.946, 16.698], [8.268, 9.105, 15.405], [1.246, 1.8, 15.558], [2.55, 1.523, 18.752], [5.742, 0.479, 16.893], [4.073, 2.792, 18.48], [2.485, 1.359, 20.763], [2.488, 9.331, 20.962], [9.577, 1.144, 18.38], [0.869, 0.034, 19.118], [5.169, 2.623, 14.903], [0.737, -0.055, 21.248], [5.99, 1.355, 20.762], [5.994, 6.805, 18.559], [2.485, 6.609, 20.764], [9.376, 9.224, 17.933], [4.239, 5.194, 21.244], [6.025, 5.563, 16.986], [4.24, 6.56, 22.718], [2.203, 9.044, 15.742], [9.488, 9.33, 20.956], [4.239, 3.753, 22.771], [4.254, 0.224, 19.097], [5.989, 9.327, 20.956], [5.767, 1.599, 18.652], [0.235, 0.539, 16.749], [7.724, 5.591, 19.057], [0.738, 1.313, 22.723], [8.161, 6.926, 16.723], [9.209, 7.203, 18.664], [2.488, 2.607, 22.348], [1.088, 3.643, 16.536], [7.737, 9.004, 22.773], [0.735, 9.005, 22.774], [0.773, 5.424, 14.114], [5.589, 8.41, 17.295], [2.428, 6.646, 18.642], [2.487, 7.858, 22.35], [4.239, 9.002, 22.772], [0.739, 3.755, 22.776], [0.649, 7.657, 18.742], [7.739, 1.312, 22.722], [2.897, 8.553, 18.06], [4.238, 1.311, 22.717], [2.489, 4.08, 20.959], [9.488, 1.358, 20.766], [5.989, 7.856, 22.346], [9.488, 7.856, 22.346], [2.768, 0.783, 16.919], [1.354, 1.033, 10.875], [7.079, 0.81, 14.166], [8.99, 6.884, 14.047], [3.774, 2.896, 13.358], [0.841, 5.855, 15.998], [8.904, 0.151, 14.242], [5.138, 0.591, 13.874], [2.573, 5.957, 16.825], [8.128, 3.886, 15.286], [2.707, 1.533, 14.322], [4.208, 4.277, 16.455], [0.102, 7.929, 12.339], [1.42, 1.186, 12.73], [0.812, 2.534, 18.758], [9.258, 4.877, 13.881], [3.429, 4.759, 14.109]]}, "run_times": ["melt and quench of 2 cells with the learned potential PET-MAD, 64 runs (161 atoms): 1,964 to 5,217 s each on 4 vCPUs (AMD EPYC, Intel Xeon).", "r²SCAN relaxation, 127 runs (161 atoms): 102 to 968 s each on 16 vCPUs (AMD EPYC, Intel Xeon).", "HSE06 single point, 4 runs (161 atoms): 380 to 702 s each on 16 vCPUs (AMD EPYC, Intel Xeon)."]}